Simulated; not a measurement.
{"formula": "YCu4As2", "space_group": "P4_2/mnm", "property": "electric field gradients and quadrupole couplings", "method": {"name": "r²SCAN", "program": "dft", "known_error": "In our tests on 74 crystals, 83 quadrupole couplings of various elements lay typically 10% from the measured ones, and within 25% four times in five, though small ones can be far off."}, "notes": ["The gradients are for atoms at rest. Vzz is the tensor's principal value of largest size. A coupling is the size of eQVzz/h, for the isotope's tabulated quadrupole moment Q (Stone, IAEA, INDC(NDS)-0833, 2021)."], "caution": "Some of these results are doubtful; see the notes after them.", "values": {"sites": {"Y": {"Vzz_1e21_V_per_m2": -0.84, "asymmetry": 0.58}, "Cu": {"Vzz_1e21_V_per_m2": 0.49, "asymmetry": 0.09, "Vzz_axis": "at right angles to c", "isotope": "63Cu", "quadrupole_coupling_size_MHz": 2.61, "highest_NQR_line_MHz": 1.31}, "As": {"Vzz_1e21_V_per_m2": 9.41, "asymmetry": 0.96, "isotope": "75As", "quadrupole_coupling_size_MHz": 70.8, "highest_NQR_line_MHz": 40.5}}}, "structure": {"cell": {"a": 7.39, "c": 3.917}, "sites": [["Y", "2a", 0, 0, 0], ["Cu", "8i", 0.155, 0.5862, 0], ["As", "4f", 0.2875, 0.2875, 0]], "relaxed_in": "r²SCAN", "starting_structure": "a calculated one from the Alexandria database"}, "ground_state": {"method": "r²SCAN", "program": "dft", "energy_above_hull_meV_per_atom": 49, "magnetic_order": "none"}, "notes_on_the_results": {"notes": ["At Cu, a coarser mesh of k-points changes the gradient by 12%.", "Among the atoms of Cu, Vzz lies along 4 different directions.", "By Löwdin's projections, Cu's d orbitals hold 9.77 electrons, and dxy + dx²−y² − (dxz + dyz)/2 − dz² is +0.01, with z along the axis of Vzz. These counts move charge from anions to cations, so they compare only between sites with like neighbours, and to about 0.03 electron. A positive imbalance makes Vzz more positive, but uneven p orbitals, which aren't counted, often outweigh it.", "At Y and As, a coarser mesh of k-points may change the gradient by up to a quarter, or by 0.04 × 10²¹ V/m² where it is small.", "Where the asymmetry is near 1, Vzz's sign and axis say little."]}, "run_times": {"this_property": ["r²SCAN single point with electric field gradients (14 atoms, 882 k-points): 12 s on 16 vCPUs (Intel Xeon).", "r²SCAN single point with electric field gradients (14 atoms, 400 k-points): 45 s on 4 vCPUs (Intel Xeon).", "r²SCAN single point (14 atoms, 400 k-points): 65 s on 4 vCPUs (Intel Xeon).", "Together these used 11 vCPU-minutes."]}}